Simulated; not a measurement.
{"formula": "BaLaMg2Co", "space_group": "P4/mmm", "property": "magnetic moments under pressure", "method": {"name": "r²SCAN, from cells of slightly less and more volume with the shape and atoms relaxed, at 0 K", "program": "dft", "known_error": "In our tests of r²SCAN on three strongly magnetic metals, the net moment's fall with pressure was within 12% of the measured one in two of them, but three times too small in YFe₂, and in 29 crystals whose d ln m/d ln V was 1 or more, another meta-GGA found no magnetic order in half, and typically differed by a factor of two in the rest."}, "notes": ["The remaining notes are on the crystal's structure and ground state.", "r²SCAN puts the magnetic metals Cr, Fe and Co too low in energy beside many of their compounds, so one that has been made can seem unstable, most of all where that element is among its competing phases."], "caution": "Some of these results are doubtful; see the notes after them.", "values": {"log_moment_slope_with_log_volume": 5.05, "hydrostatic_bulk_modulus_GPa": 30.0}, "structure": {"cell": {"a": 5.37, "c": 5.005}, "sites": [["Ba", "1a", 0, 0, 0], ["La", "1c", 0.5, 0.5, 0], ["Mg", "2e", 0, 0.5, 0.5], ["Co", "1d", 0.5, 0.5, 0.5]], "relaxed_in": "r²SCAN", "starting_structure": "a calculated one from the Alexandria database"}, "ground_state": {"method": "r²SCAN", "program": "dft", "energy_above_hull_meV_per_atom": 87, "magnetic_order": "antiferromagnetic"}, "notes_on_the_results": {"notes": ["With 2% less and more volume (steps of 0.02 in ln V), and the shape and atoms relaxed, in the same magnetic order, the pressure changes by +0.62 and −0.58 GPa, which is a bulk modulus of 30.0 GPa. Each 1% of volume changes a by 0.42% and c by 0.17%.", "The integral of the spin density's size, which is 0.22 μB per atom, changes by −10.77% when squeezed and by +9.43% when stretched, so d ln m/d ln V is 5.05.", "Its elastic constants didn't settle whether the structure is mechanically stable, and these results are for it with its symmetry kept.", "The remaining notes are on the crystal's structure and ground state.", "Only some starts reach its moments, and DFT often gives such a metal moments that the real one lacks, so this one's may not be real."]}, "run_times": {"this_property": ["r²SCAN relaxation in a fixed cell, 5 runs (10 atoms, 7×7×7 k-mesh, spin-polarised, 1 step): 18 to 33 s each on 16 vCPUs (Intel Xeon), summing to 2.1 min."]}}